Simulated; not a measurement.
{"series": "Adatoms on bare monoclinic HfO₂(-111)", "what_changes": "the adatom", "about": "These values are gathered from the members' own records, and the series may have further members that aren't given here. A pair of members is compared in the methods that have both. The methods disagree on it if two put it in opposite orders, each by more than any stated margin, and it's otherwise too close to tell if one is within that margin. Signs are counted likewise. A percentage is null where the mean size is within the margin. Agreement between methods doesn't show that they're right.", "quantities": [{"quantity": "adsorption energy, in eV", "methods_and_checks": ["Plane-wave PAW in the DFT code. Sites and paths were searched on a learned potential that was corrected to each member's first method, and were converged in every semilocal one, while any hybrid's values are single points. An adsorption energy is from the clean slab and the free atom, and is negative where the atom binds. Against 26 measured adsorption energies of metal atoms, nearly all on metals, r²SCAN+rVV10's median error is 26% (0.53 eV; always guessing the measured median gives 15%), and it binds too strongly in 21. That misses our mark of 10%."], "members": [{"member": "H", "note": "Its own record lists a doubt.", "r²SCAN+rVV10": -1.272, "rev-vdW-DF2": -1.314, "PBEsol": -1.317, "HSE06+D3(BJ)": -1.216}, {"member": "B", "note": "Its own record lists a doubt, and the adatom is only metastable on the surface.", "r²SCAN+rVV10": -4.048, "rev-vdW-DF2": -3.983, "PBEsol": -4.574, "HSE06+D3(BJ)": -4.138}, {"member": "C", "note": "Its own record lists a doubt, and the adatom is only metastable on the surface. A rearranged structure has an adsorption energy of -4.05 eV in r²SCAN+rVV10.", "r²SCAN+rVV10": -3.898, "rev-vdW-DF2": -4.147, "PBEsol": -4.643, "HSE06+D3(BJ)": -4.049}, {"member": "N", "note": "Its own record lists a doubt.", "r²SCAN+rVV10": -1.958, "rev-vdW-DF2": -2.318, "PBEsol": -2.765, "HSE06+D3(BJ)": -2.049}, {"member": "O", "note": "Its own record lists a doubt.", "r²SCAN+rVV10": -2.704, "rev-vdW-DF2": -2.935, "PBEsol": -3.292, "HSE06+D3(BJ)": -2.484}, {"member": "F", "note": "Its own record lists a doubt, and the adatom is only metastable on the surface. A rearranged structure has an adsorption energy of -3.48 eV in r²SCAN+rVV10.", "r²SCAN+rVV10": -3.22, "rev-vdW-DF2": -3.212, "HSE06+D3(BJ)": -2.854}, {"member": "Mg", "note": "Its own record lists a doubt.", "r²SCAN+rVV10": -1.2, "rev-vdW-DF2": -0.906, "PBEsol": -1.074, "HSE06+D3(BJ)": -1.191}, {"member": "Al", "r²SCAN+rVV10": -2.528, "rev-vdW-DF2": -2.214, "PBEsol": -2.489, "HSE06+D3(BJ)": -2.511}, {"member": "Si", "note": "Its own record lists a doubt.", "r²SCAN+rVV10": -3.197, "rev-vdW-DF2": -3.107, "PBEsol": -3.472, "HSE06+D3(BJ)": -3.275}, {"member": "P", "r²SCAN+rVV10": -1.984, "rev-vdW-DF2": -1.996, "PBEsol": -2.182, "HSE06+D3(BJ)": -2.142}, {"member": "S", "note": "Its own record lists a doubt.", "r²SCAN+rVV10": -2.676, "rev-vdW-DF2": -2.644, "PBEsol": -2.955, "HSE06+D3(BJ)": -2.757}, {"member": "Cl", "note": "Its own record lists a doubt.", "rev-vdW-DF2": -1.521, "PBEsol": -1.566}, {"member": "Ti", "note": "Its own record lists a doubt, and the adatom is only metastable on the surface.", "r²SCAN+rVV10": -3.013, "rev-vdW-DF2": -3.402, "PBEsol": -3.785, "HSE06+D3(BJ)": -2.948}, {"member": "Cr", "note": "Its own record lists a doubt.", "r²SCAN+rVV10": -1.265, "rev-vdW-DF2": -1.315, "PBEsol": -1.617, "HSE06+D3(BJ)": -1.131}, {"member": "Mn", "note": "Its own record lists a doubt.", "r²SCAN+rVV10": -1.853, "rev-vdW-DF2": -1.572, "PBEsol": -1.917, "HSE06+D3(BJ)": -1.564}, {"member": "Fe", "note": "Its own record lists a doubt, and the adatom is only metastable on the surface.", "r²SCAN+rVV10": -2.23, "rev-vdW-DF2": -2.281, "PBEsol": -2.876, "HSE06+D3(BJ)": -1.818}, {"member": "Co", "note": "Its own record lists a doubt.", "r²SCAN+rVV10": -2.291, "rev-vdW-DF2": -2.532, "PBEsol": -3.13, "HSE06+D3(BJ)": -1.503}, {"member": "Ni", "note": "Its own record lists a doubt.", "r²SCAN+rVV10": -2.683, "rev-vdW-DF2": -2.801, "PBEsol": -3.428, "HSE06+D3(BJ)": -1.884}, {"member": "Cu", "note": "Its own record lists a doubt.", "r²SCAN+rVV10": -1.669, "rev-vdW-DF2": -1.267, "PBEsol": -1.47, "HSE06+D3(BJ)": -1.291}, {"member": "Zn", "note": "Its own record lists a doubt.", "r²SCAN+rVV10": -0.536, "rev-vdW-DF2": -0.263, "PBEsol": -0.375, "HSE06+D3(BJ)": -0.453}, {"member": "Ge", "note": "Its own record lists a doubt.", "r²SCAN+rVV10": -2.421, "rev-vdW-DF2": -2.334, "PBEsol": -2.631, "HSE06+D3(BJ)": -2.37}, {"member": "Zr", "note": "Its own record lists a doubt, and the adatom is only metastable on the surface. A rearranged structure has an adsorption energy of -3.96 eV in r²SCAN+rVV10.", "r²SCAN+rVV10": -3.62, "HSE06+D3(BJ)": -3.853}, {"member": "Nb", "note": "Its own record lists a doubt, and the adatom is only metastable on the surface. A rearranged structure has an adsorption energy of -3.66 eV in r²SCAN+rVV10.", "r²SCAN+rVV10": -2.921, "HSE06+D3(BJ)": -2.974}, {"member": "Mo", "note": "Its own record lists a doubt, and the adatom is only metastable on the surface. A rearranged structure has an adsorption energy of -2.16 eV in r²SCAN+rVV10.", "r²SCAN+rVV10": -1.328, "rev-vdW-DF2": -1.943, "PBEsol": -2.195, "HSE06+D3(BJ)": -1.389}, {"member": "Ru", "note": "Its own record lists a doubt, and the adatom is only metastable on the surface. A rearranged structure has an adsorption energy of -3.31 eV in r²SCAN+rVV10.", "r²SCAN+rVV10": -2.915, "rev-vdW-DF2": -3.086, "PBEsol": -3.633, "HSE06+D3(BJ)": -2.64}, {"member": "Rh", "note": "Its own record lists a doubt, and the adatom is only metastable on the surface. A rearranged structure has an adsorption energy of -2.94 eV in r²SCAN+rVV10.", "r²SCAN+rVV10": -2.793, "rev-vdW-DF2": -3.003, "PBEsol": -3.504, "HSE06+D3(BJ)": -2.462}, {"member": "Pd", "r²SCAN+rVV10": -2.379, "rev-vdW-DF2": -2.05, "PBEsol": -2.31, "HSE06+D3(BJ)": -1.914}, {"member": "Ag", "r²SCAN+rVV10": -0.984, "rev-vdW-DF2": -0.69, "PBEsol": -0.766, "HSE06+D3(BJ)": -0.812}, {"member": "Sb", "note": "Its own record lists a doubt.", "r²SCAN+rVV10": -1.223, "rev-vdW-DF2": -1.243, "PBEsol": -1.343, "HSE06+D3(BJ)": -1.384}, {"member": "Hf", "note": "Its own record lists a doubt, and the adatom is only metastable on the surface. A rearranged structure has an adsorption energy of -4.41 eV in r²SCAN+rVV10.", "r²SCAN+rVV10": -3.683, "rev-vdW-DF2": -3.525, "PBEsol": -3.857, "HSE06+D3(BJ)": -3.507}, {"member": "Ta", "note": "Its own record lists a doubt, and the adatom is only metastable on the surface. A rearranged structure has an adsorption energy of -4.93 eV in r²SCAN+rVV10.", "r²SCAN+rVV10": -3.568, "rev-vdW-DF2": -3.53, "PBEsol": -3.978, "HSE06+D3(BJ)": -3.366}, {"member": "W", "note": "Its own record lists a doubt, and the adatom is only metastable on the surface. A rearranged structure has an adsorption energy of -4.12 eV in r²SCAN+rVV10.", "r²SCAN+rVV10": -2.272, "rev-vdW-DF2": -2.634, "PBEsol": -2.815, "HSE06+D3(BJ)": -2.205}, {"member": "Ir", "note": "Its own record lists a doubt, and the adatom is only metastable on the surface. A rearranged structure has an adsorption energy of -4.14 eV in r²SCAN+rVV10.", "r²SCAN+rVV10": -2.991, "rev-vdW-DF2": -3.122, "HSE06+D3(BJ)": -2.64}, {"member": "Pt", "note": "Its own record lists a doubt, and the adatom is only metastable on the surface. A rearranged structure has an adsorption energy of -3.95 eV in r²SCAN+rVV10.", "r²SCAN+rVV10": -3.188, "rev-vdW-DF2": -3.012, "PBEsol": -3.592, "HSE06+D3(BJ)": -2.84}, {"member": "Au", "r²SCAN+rVV10": -1.49, "rev-vdW-DF2": -1.14, "PBEsol": -1.246, "HSE06+D3(BJ)": -1.176}, {"member": "Bi", "note": "Its own record lists a doubt.", "r²SCAN+rVV10": -0.958, "rev-vdW-DF2": -1.069, "PBEsol": -1.104, "HSE06+D3(BJ)": -1.174}], "agreement": {"margin": 0.02, "all methods": {"on_each_member's_sign": {"agree": 36, "disagree": 0}, "on_each_pair's_order": {"agree": 544, "disagree": 72, "too_close_to_tell": 10}}, "HSE06+D3(BJ) against r²SCAN+rVV10": {"on_each_member's_sign": {"agree": 35, "disagree": 0}, "on_each_pair's_order": {"agree": 544, "disagree": 40, "too_close_to_tell": 11}, "mean_difference": 0.143, "mean_absolute_difference_as_percent_of_the_mean_size": 9.3, "mean_absolute_difference_in_changes_between_members_as_percent_of_their_mean_size": 26.7}, "rev-vdW-DF2 against r²SCAN+rVV10": {"on_each_member's_sign": {"agree": 33, "disagree": 0}, "on_each_pair's_order": {"agree": 490, "disagree": 29, "too_close_to_tell": 9}, "mean_difference": -0.00521, "mean_absolute_difference_as_percent_of_the_mean_size": 8.6, "mean_absolute_difference_in_changes_between_members_as_percent_of_their_mean_size": 26.7}, "PBEsol against r²SCAN+rVV10": {"on_each_member's_sign": {"agree": 31, "disagree": 0}, "on_each_pair's_order": {"agree": 426, "disagree": 34, "too_close_to_tell": 5}, "mean_difference": -0.327, "mean_absolute_difference_as_percent_of_the_mean_size": 17.4, "mean_absolute_difference_in_changes_between_members_as_percent_of_their_mean_size": 38.6}}}, {"quantity": "barrier for hopping, in the easiest direction, in eV", "methods_and_checks": ["Plane-wave PAW in the DFT code. Sites and paths were searched on a learned potential that was corrected to each member's first method, and were converged in every semilocal one, while any hybrid's values are single points. A barrier for hopping is the highest saddle on the lowest route that was found from the adatom's lowest site to a copy of it, less that site's energy. On flat faces, mostly of metals, r²SCAN+rVV10's barriers have a median error of 26% against 87 measurements, which misses our mark of 20%. Only 9 of them weren't on metals."], "members": [{"member": "O", "note": "Its own record lists a doubt.", "r²SCAN+rVV10": 1.416, "rev-vdW-DF2": 1.447, "PBEsol": 1.717, "HSE06": 1.655}, {"member": "Mg", "note": "Its own record lists a doubt.", "r²SCAN+rVV10": 0.869, "PBEsol": 0.797, "HSE06": 0.764}, {"member": "Al", "r²SCAN+rVV10": 0.937, "rev-vdW-DF2": 0.794, "PBEsol": 0.887, "HSE06": 0.984}, {"member": "Si", "note": "Its own record lists a doubt.", "r²SCAN+rVV10": 1.031, "rev-vdW-DF2": 0.967, "PBEsol": 1.067, "HSE06": 1.061}, {"member": "P", "r²SCAN+rVV10": 1.343, "rev-vdW-DF2": 1.169, "PBEsol": 1.162, "HSE06": 1.487}, {"member": "S", "note": "Its own record lists a doubt.", "r²SCAN+rVV10": 1.64, "PBEsol": 1.693, "HSE06": 1.836}, {"member": "Cl", "note": "Its own record lists a doubt.", "rev-vdW-DF2": 0.433}, {"member": "Cr", "note": "Its own record lists a doubt.", "r²SCAN+rVV10": 0.552, "rev-vdW-DF2": 0.683, "PBEsol": 1.001, "HSE06": 0.403}, {"member": "Mn", "note": "Its own record lists a doubt.", "r²SCAN+rVV10": 1.0, "rev-vdW-DF2": 0.871, "PBEsol": 1.073, "HSE06": 0.963}, {"member": "Co", "note": "Its own record lists a doubt.", "r²SCAN+rVV10": 1.025, "HSE06": 0.741}, {"member": "Ni", "note": "Its own record lists a doubt.", "r²SCAN+rVV10": 1.143, "rev-vdW-DF2": 1.001, "PBEsol": 1.361, "HSE06": 0.596}, {"member": "Cu", "note": "Its own record lists a doubt.", "r²SCAN+rVV10": 0.652, "rev-vdW-DF2": 0.508, "PBEsol": 0.565, "HSE06": 0.572}, {"member": "Zn", "note": "Its own record lists a doubt.", "r²SCAN+rVV10": 0.317, "rev-vdW-DF2": 0.095, "PBEsol": 0.269, "HSE06": 0.097}, {"member": "Ge", "note": "Its own record lists a doubt.", "r²SCAN+rVV10": 0.72, "rev-vdW-DF2": 0.769, "HSE06": 0.67}, {"member": "Pd", "r²SCAN+rVV10": 0.632, "rev-vdW-DF2": 0.541, "PBEsol": 0.647, "HSE06": 0.401}, {"member": "Ag", "r²SCAN+rVV10": 0.344, "rev-vdW-DF2": 0.255, "PBEsol": 0.298, "HSE06": 0.179}, {"member": "Sb", "note": "Its own record lists a doubt.", "r²SCAN+rVV10": 0.741, "rev-vdW-DF2": 0.621, "PBEsol": 0.665, "HSE06": 0.782}, {"member": "Pt", "note": "Its own record lists a doubt, and the adatom is only metastable on the surface. A rearranged structure has an adsorption energy of -3.95 eV in r²SCAN+rVV10.", "r²SCAN+rVV10": 0.899, "rev-vdW-DF2": 0.738, "PBEsol": 1.096, "HSE06": 0.92}, {"member": "Au", "r²SCAN+rVV10": 0.399, "rev-vdW-DF2": 0.316, "PBEsol": 0.341, "HSE06": 0.288}, {"member": "Bi", "note": "Its own record lists a doubt.", "r²SCAN+rVV10": 0.541, "HSE06": 0.545}]}, {"quantity": "barrier for hopping, in any other direction, in eV", "methods_and_checks": ["Plane-wave PAW in the DFT code. Sites and paths were searched on a learned potential that was corrected to each member's first method, and were converged in every semilocal one, while any hybrid's values are single points. A barrier for hopping is the highest saddle on the lowest route that was found from the adatom's lowest site to a copy of it, less that site's energy. On flat faces, mostly of metals, r²SCAN+rVV10's barriers have a median error of 26% against 87 measurements, which misses our mark of 20%. Only 9 of them weren't on metals."], "members": [{"member": "Mg", "note": "Its own record lists a doubt.", "r²SCAN+rVV10": 0.878, "PBEsol": 0.815, "HSE06": 0.775}, {"member": "Al", "r²SCAN+rVV10": 1.142, "rev-vdW-DF2": 0.986, "PBEsol": 1.155, "HSE06": 1.167}, {"member": "Si", "note": "Its own record lists a doubt.", "r²SCAN+rVV10": 1.304, "PBEsol": 1.593, "HSE06": 1.316}, {"member": "P", "r²SCAN+rVV10": 1.475, "rev-vdW-DF2": 1.247, "PBEsol": 1.165, "HSE06": 1.733}, {"member": "Cl", "note": "Its own record lists a doubt.", "rev-vdW-DF2": 0.669}, {"member": "Cr", "note": "Its own record lists a doubt.", "r²SCAN+rVV10": 0.604, "rev-vdW-DF2": 0.709, "PBEsol": 1.025, "HSE06": 0.44}, {"member": "Mn", "note": "Its own record lists a doubt.", "r²SCAN+rVV10": 1.166, "rev-vdW-DF2": 1.004, "PBEsol": 1.191, "HSE06": 1.114}, {"member": "Ni", "note": "Its own record lists a doubt.", "r²SCAN+rVV10": 1.349, "rev-vdW-DF2": 1.094, "PBEsol": 1.384, "HSE06": 1.165}, {"member": "Cu", "note": "Its own record lists a doubt.", "r²SCAN+rVV10": 0.764, "rev-vdW-DF2": 0.618, "PBEsol": 0.678, "HSE06": 0.726}, {"member": "Zn", "note": "Its own record lists a doubt.", "r²SCAN+rVV10": 0.33, "rev-vdW-DF2": 0.133, "PBEsol": 0.274, "HSE06": 0.107}, {"member": "Ge", "note": "Its own record lists a doubt.", "r²SCAN+rVV10": 1.109, "rev-vdW-DF2": 1.013, "PBEsol": 1.099, "HSE06": 1.036}, {"member": "Ag", "r²SCAN+rVV10": 0.348, "rev-vdW-DF2": 0.269, "PBEsol": 0.298, "HSE06": 0.204}, {"member": "Sb", "note": "Its own record lists a doubt.", "r²SCAN+rVV10": 0.87, "rev-vdW-DF2": 0.7, "PBEsol": 0.734, "HSE06": 1.04}, {"member": "Au", "r²SCAN+rVV10": 0.541, "rev-vdW-DF2": 0.405, "PBEsol": 0.423, "HSE06": 0.335}, {"member": "Bi", "note": "Its own record lists a doubt.", "r²SCAN+rVV10": 0.568, "HSE06": 0.613}], "agreement": {"margin": 0.02, "all methods": {"on_each_member's_sign": {"agree": 14, "disagree": 0}, "on_each_pair's_order": {"agree": 75, "disagree": 11, "too_close_to_tell": 5}}, "HSE06 against r²SCAN+rVV10": {"on_each_member's_sign": {"agree": 14, "disagree": 0}, "on_each_pair's_order": {"agree": 84, "disagree": 3, "too_close_to_tell": 4}, "mean_difference": -0.0484, "mean_absolute_difference_as_percent_of_the_mean_size": 13.6, "mean_absolute_difference_in_changes_between_members_as_percent_of_their_mean_size": 36.3}, "PBEsol against r²SCAN+rVV10": {"on_each_member's_sign": {"agree": 13, "disagree": 0}, "on_each_pair's_order": {"agree": 68, "disagree": 7, "too_close_to_tell": 3}, "mean_difference": -0.00354, "mean_absolute_difference_as_percent_of_the_mean_size": 13.6, "mean_absolute_difference_in_changes_between_members_as_percent_of_their_mean_size": 43.5}, "rev-vdW-DF2 against r²SCAN+rVV10": {"on_each_member's_sign": {"agree": 11, "disagree": 0}, "on_each_pair's_order": {"agree": 49, "disagree": 2, "too_close_to_tell": 4}, "mean_difference": -0.138, "mean_absolute_difference_as_percent_of_the_mean_size": 17.8, "mean_absolute_difference_in_changes_between_members_as_percent_of_their_mean_size": 21.4}}}]}